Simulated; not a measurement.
{"formula": "NbO2", "space_group": "I4_1/amd", "property": "Bader charges", "method": {"name": "r²SCAN, with Bader's analysis of the density", "program": "our DFT code", "known_error": "In our tests on over 100 crystals, our DFT code's and VASP's mean charges of an element differed by 0.01 e in the median, and by about 0.3 e at most, in perchlorates, where our DFT code's match a calculation with all the electrons."}, "notes": ["A Bader charge is not an oxidation state: in a salt it's usually smaller, and in an alloy it also counts how the atoms share the space.", "Our own script averages the atoms' charges, and gives any maximum of the density on a bond between two like atoms of a non-metal or metalloid to those atoms.", "Electrons between the atoms, as in an electride, count as an atom's unless the density has a maximum there."], "values": {"mean_charges_e": {"Nb": 2.47, "O": -1.23}, "mean_basin_volumes_Å3": {"Nb": 10.0, "O": 12.7}}, "structure": {"origin_choice": 2, "cell": {"a": 4.015, "c": 8.799}, "sites": [["Nb", "4a", 0, 0.75, 0.125], ["O", "8e", 0, 0.25, 0.1191]], "relaxed_in": "r²SCAN", "starting_structure": "a calculated one from the Alexandria database"}, "ground_state": {"method": "r²SCAN", "program": "our DFT code", "energy_above_hull_meV_per_atom": 72, "magnetic_order": "none"}, "notes_on_the_results": {"notes": ["The remaining notes are on the crystal's structure and ground state.", "The crystal lies 72 meV per atom above another structure of this formula, one from the Materials Project in space group I4_1/a."]}, "run_times": {"this_property": ["Our DFT code, r²SCAN single point with Bader charges (6 atoms, 1,152 k-points): 7 s on 4 vCPUs (AMD EPYC)."]}}